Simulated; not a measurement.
{"formula": "CsPb(BF4)Br2", "space_group": "P-4m2", "property": "relaxed structure and formation energy", "method": {"name": "r²SCAN+rVV10", "program": "dft"}, "notes": ["A learned potential took the relaxation's first steps, and DFT finished it. No distortion of lower symmetry was looked for, except any that an order of spins or orbitals brings, so the crystal may be unstable against one.", "The values with spin–orbit coupling rest on a further run, with no atom moved. All the others leave it out. In our tests on four compounds of Pb, formation energies lay 0.12 eV per atom below measured enthalpies on average without the coupling, and 0.03 below with it.", "The hull is built from a list of measured and predicted phases of these elements, in the same method. Most of those were relaxed by a learned potential and then loosely by DFT, which in a few left the potential's cell as it was.", "Without spin–orbit coupling, which lowers free atoms of Tl, Pb, Bi and Po, the cohesive energy is too high.", "Our list of phases has no other structure of this formula, so none was compared.", "Without spin–orbit coupling, the gap in r²SCAN+rVV10 of a halide of Tl or Pb is typically about 10% too narrow.", "With spin–orbit coupling a gap in r²SCAN+rVV10 is usually too narrow, so it needn't be nearer the real one than the gap without."], "structure": {"cell": {"a": 5.623, "c": 6.669}, "sites": [["Cs", "1a", 0, 0, 0], ["Pb", "1c", 0.5, 0.5, 0.5], ["B", "1b", 0.5, 0.5, 0], ["Br", "2g", 0, 0.5, 0.3681], ["F", "4k", 0.2967, 0.5, 0.8777]], "relaxed_in": "r²SCAN+rVV10", "before_relaxation": {"source": "a calculated one from the Alexandria database", "space_group": "P-4m2", "cell": {"a": 5.729, "c": 6.953}, "sites": [["Cs", "1a", 0, 0, 0], ["Pb", "1c", 0.5, 0.5, 0.5], ["B", "1b", 0.5, 0.5, 0], ["Br", "2g", 0, 0.5, 0.3764], ["F", "4k", 0.2985, 0.5, 0.8808]]}}, "values": {"formation_energy_eV_per_atom": -2.518, "energy_above_hull_meV_per_atom": 28, "cohesive_energy_eV_per_atom": 4.37, "band_gap_eV": 3.4, "gap_is_direct": false, "least_direct_gap_eV": 3.6, "density_g_per_cm3": 4.62, "volume_Å3_per_atom": 23.43, "magnetic_order": "none", "formation_energy_with_spin_orbit_eV_per_atom": -2.484, "band_gap_with_spin_orbit_eV": 2.33, "least_direct_gap_with_spin_orbit_eV": 2.55, "dimensions_of_bonding": 3, "is_polar": false, "nearest_neighbours_Å": {"B–F": 1.4, "Pb–F": 2.77, "Pb–Br": 2.95, "Cs–F": 3.37}, "neighbours": {"Cs": "8 F at 3.37 Å and 4 Br at 3.73 Å", "Pb": "4 F at 2.77 Å and 4 Br at 2.95 Å", "B": "4 F at 1.40 Å", "Br": "2 Pb at 2.95 Å (145° apart) and 2 Cs at 3.73 Å", "F": "1 B at 1.40 Å, 1 Pb at 2.77 Å (B–F–Pb 101°) and 2 Cs at 3.37 Å"}, "shortest_distances_of_other_pairs_Å": {"Cs–B": 3.98}, "lowest_mixture_of_other_formulas": [{"formula": "CsBF4", "space_group": "Pnma", "share_of_atoms": 0.667, "formation_energy_eV_per_atom": -3.292, "structure_is_from": "the Materials Project"}, {"formula": "PbBr2", "space_group": "Pnma", "share_of_atoms": 0.333, "formation_energy_eV_per_atom": -1.055, "structure_is_from": "the Materials Project"}], "energy_above_that_mixture_meV_per_atom": 28}, "notes_on_the_results": {"notes": ["Through its 4 Br and 4 F, Pb shares edges with 2 B, and corners with 4 Pb. Through its 4 F, B shares edges with 2 Pb. That count leaves out Cs.", "The formation energy is relative to bcc Cs, fcc Pb, α-rhombohedral B, solid Br₂ and F₂ molecules.", "No moments survive from a start with parallel spins.", "The band gap is indirect, from M to a point near k = (0.33, 0.33, 0.5). The least direct gap lies at M. Here k is in the reciprocal axes of the conventional cell."], "on_the_method": {"known_error": "On compounds with a large volume per atom in our tests, it missed measured formation enthalpies by 0.06 eV per atom and volumes by 1.7% on average. Its competing phases and elements may have used any of our builds. Put on one zero, their energies agreed within 0.13 meV per atom in nine of ten, but about one magnetic run in fifty ended in another state."}}, "run_times": {"relaxation_and_ground_state": ["The learned potential PET-MAD, first guess at the structure, which DFT may not use (9 atoms): 10 s on 4 vCPUs (AMD EPYC).", "r²SCAN+rVV10 single point, 3 runs (9 atoms): from 8 s (36 k-points) to 20 s (48 k-points, spin-polarised) on 4 vCPUs (Intel Xeon), summing to 46 s.", "r²SCAN+rVV10 relaxation (9 atoms, 48 k-points, 5 steps): 16 s on 4 vCPUs (Intel Xeon).", "r²SCAN+rVV10 single point with band energies, 3 runs (9 atoms, 48 k-points): from 10 s (bands at 10 k-points) to 15 s (bands at 40 k-points) on 4 vCPUs (Intel Xeon), summing to 35 s.", "r²SCAN+rVV10+SOC single point with band energies, 2 runs (9 atoms, 36 k-points): 13 s (bands at 11 k-points) and 29 s (with a search for the band edges over many further k-points) on 16 vCPUs (Intel Xeon).", "Together these used 18 vCPU-minutes."]}}